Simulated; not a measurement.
{"formula": "MgZn2", "space_group": "P6_3/mmc", "property": "Seebeck coefficient against doping and temperature", "of": {"carriers": "holes"}, "method": {"name": "Boltzmann equation at a constant relaxation time, on HSE06's bands with spin–orbit coupling, as our own script fitted them to its levels and r²SCAN's", "program": "The DFT code and BoltzTraP2 26.3.1", "known_error": "In our tests on five undoped semimetals at 300 K, it had the wrong sign in two, and missed the measured coefficients by 8 to 79 μV/K, while it gave another, Fe₂VAl, a false gap of about 1 eV. In later tests with the DFT code on ScAs and WSi₂, whose bands overlap by over 1 eV, it had the right signs, and missed their small coefficients by up to 7 μV/K. Our only test on a doped crystal whose bands overlap by over 0.1 eV in r²SCAN was Cu₃SbSe₄, which is really a semiconductor, and there it missed measured coefficients by up to 370 μV/K."}, "notes": ["Each mass is that of one parabolic band with as many holes and the same conductivity or Seebeck coefficient. Those are of the holes alone, and count the undoped crystal's own among them.", "The values without an axis are for grains of all orientations side by side.", "While one sign of carrier conducts, the coefficient depends on how the relaxation time changes with energy, and not on its length. The second set of values has scattering in proportion to the density of states, which in doped crystals missed measurements by more, nearly always falling short, and sometimes had the wrong sign. Among undoped semimetals it had the measured sign in CoSi, NbP, NbAs, TaAs and ScAs, but on r²SCAN's bands not in Fe₂VAl.", "Doping only moves the Fermi level in the static crystal's bands, which is crude at 10²¹ per cm³. Phonon drag and polarons are left out, and whether the crystal can be so doped or so heated isn't calculated."], "caution": "Some of these results are doubtful; see the notes after them.", "structure": {"cell": {"a": 5.131, "c": 8.426}, "sites": [["Mg", "4f", "1/3", "2/3", 0.0625], ["Zn", "2a", 0, 0, 0], ["Zn", "6h", 0.8307, 0.6614, 0.25]], "relaxed_in": "r²SCAN", "starting_structure": "a calculated one from the Materials Project"}, "values": {"seebeck_coefficient_microvolt_per_K": null}, "ground_state": {"method": "r²SCAN", "program": "dft", "energy_above_hull_meV_per_atom": 0, "magnetic_order": "none"}, "notes_on_the_results": {"notes": ["The interpolation misses further points by about 29 meV and puts a band edge 43 meV beyond every calculated level, which is more than our check allows. So the figures are only a guide, and aren't counted as this crystal's values.", "The bands are r²SCAN's, corrected by a fit to HSE06's own levels at 62 k-points. Near the edges the fit misses a point that is left out of it by about 29 meV, on average.", "The bands have an overlap of 2.14 eV, against an overlap of 1.98 eV in r²SCAN with spin–orbit coupling. A narrow gap or an overlap can change much with the method, and these results with it. HSE06 was made self-consistent on a thin k-mesh, which can widen a narrow gap by about 0.05 eV.", "Within 0.3 eV of their top, the valence bands have maxima at a point near k = (0.37, 0.26, 0) (6 valleys). Here k is in the reciprocal axes of the conventional cell. Valleys with a barrier of under 15 meV between them count as one.", "BoltzTraP2 interpolated the bands from 687 k-points that symmetry leaves distinct, and misses further points in and around the overlap by about 29 meV.", "If the real crystal has a gap, even HSE06 may leave it too narrow or closed, since the structure was relaxed without one, which can move the bonds that set it.", "The undoped crystal's own electrons and holes change the coefficient by 10 μV/K or more up to 10²¹ per cm³ at 300 K, up to 10²¹ at 600 K and up to 10²¹ at 900 K, and the second set's often at heavier doping and lower temperature too. Those values, of which some even have their sign reversed, hang on the overlap, and on giving electrons and holes the same relaxation time.", "The undoped values hang on the overlap, and the coefficient above all on the assumption that electrons and holes have the same relaxation time.", "The highest power factor is sought among the dopings of 10¹⁷ to 10²¹ per cm³ that give the coefficient the carriers' own sign, and leave the Fermi level within 0.5 eV of the overlap. At 300, 600 and 900 K it is still rising at one of those limits. At 300, 600 and 900 K its coefficient is under 100 μV/K in size, so the carriers' own conduction of heat would leave a poor thermoelectric."]}, "run_times": {"this_property": ["r²SCAN+SOC single point with band energies, 12 runs (12 atoms, 320 k-points): from 13 s (bands at 13 k-points) to 64 s (bands at 87 k-points) on 16 vCPUs (AMD EPYC), summing to 5.8 min.", "Gaussian-process model of a hybrid's correction to the bands, 5 runs: 1 to 2 s each on 4 vCPUs (Intel Xeon), summing to 7 s.", "HSE06+SOC single point with band energies, 5 runs (12 atoms, 32 k-points, light settings): from 6.3 min (bands at 9 k-points) to 12 min (bands at 12 k-points) on 16 vCPUs, summing to 44 min.", "BoltzTraP2, band interpolation and Boltzmann transport (12 atoms, 17 bands, 687 irreducible k-points): 37 s on 4 vCPUs (Intel Xeon).", "BoltzTraP2, band interpolation and search for valleys (12 atoms, 17 bands, 687 irreducible k-points): 23 s on 4 vCPUs (Intel Xeon).", "Together these used 13 vCPU-hours."]}}